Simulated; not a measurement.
{"material": "amorphous SiO₂/largely crystalline HfO₂ with an oxide layer of 50% Ho and 50% Tl", "family": "dipole layers between amorphous silica and largely crystalline hafnia", "design": {"dopant": "Ho", "codopant": "Tl", "share": 50}, "added_cations_1e14_per_cm2": {"Ho": 3.63, "Tl": 3.63}, "method": "Learned potentials made this structure. NEP89 quenched the two films, and PET-MAD relaxed them, and then, with every mass set to 25 u, melted the middle of the stack at 5000 K, held it at 3200 K for 4.5 ps, cooled it to 1400 K in 9 ps and then to 100 K, and relaxed it. r²SCAN in our DFT code at 500 eV (PAW, Γ point, dipole correction) then relaxed it for up to 12 steps, towards 0.12 eV/Å. Atoms tagged 0 stayed where the potentials put them, and those tagged 2 moved as one body. The undoped stacks' and crystalline oxides' values were calculated beforehand in our DFT code, with the same PAW files. A threshold shift is the vacuum step of a blank, which is the same stack with a layer of HfO₂, less this stack's. The learned potential is poor for open 4f shells, so it melted Y in place of Ho, and only the DFT relaxation tells the two apart. There Ho is trivalent, with its 4f electrons held in the core, so their levels are left out of the gap.", "check_against_measurements": "This method missed its check: for six elements, differences between mean shifts were 0.32 V off, where 0.25 was allowed and predicting no change gives 0.44. That supports a large change's direction, and not its size. The other quantities are unchecked. No measured shift was compared for Ho. No measured shift was compared for Tl.", "limits": "There is no silicon channel, gate metal or fixed charge, and the layer was put at the interface by hand. The potentials have no explicit long-range electrostatics. PET-MAD's energies favour large dipoles more than r²SCAN's do, so it probably exaggerates differences between layers. The slab's free faces can set its gap. The melt's height is fixed by an assumed volume for each oxide, which the added thickness mostly repeats.", "note": "This is one small glass. Its step scatters from glass to glass by 0.6 to 1.2 V, depending on the layer, so only the mean of many is a prediction. A state's shares are as our DFT code divides it among the atoms, and another division would give other shares.", "caution": "Some of these results are doubtful; see the notes after them.", "zero_of_the_shifts": "The blank only adds HfO₂ to HfO₂, which should shift nothing, yet its vacuum step lies 0.26 ± 0.05 V from that of the stack with no layer, for an unknown cause. So the zero of these shifts is unsure by about that much, and those from the blank were mostly more negative than the measured ones.", "threshold_shift_of_all_cells_V": {"mean": -0.807, "standard_error": 0.076, "cells": 126, "mean_from_the_stack_with_no_layer": -0.536}, "r2SCAN": {"vacuum_step_hafnia_less_silica_eV": -1.095, "slab_gap_eV": 3.451, "highest_filled_state_shares": {"O": 0.65, "Si": 0.04, "Hf": 0.0, "Ho": 0.0, "Tl": 0.3}, "lowest_empty_state_shares": {"O": 0.4, "Si": 0.0, "Hf": 0.59, "Ho": 0.0, "Tl": 0.01}, "threshold_shift_V": -0.323, "largest_force_left_eV_per_angstrom": 0.095, "dopants": {"Ho": {"effective_coordination_number": 5.12, "oxygen_bond_angstrom": 2.225, "share_of_its_oxygens_on_Si": 0.65, "share_of_its_oxygens_on_Hf": 0.55}, "Tl": {"effective_coordination_number": 2.94, "oxygen_bond_angstrom": 2.55, "share_of_its_oxygens_on_Si": 0.92, "share_of_its_oxygens_on_Hf": 0.08}}, "Si_O_Si_bridges": 41, "oxygens_on_one_Si": 14, "O_O_bonds": 0}, "structure_from_the_learned_potentials": {"cell_angstrom": [10.5, 10.5, 29.0], "elements": "O O O O O O Si O O O O O Si Si O O Si O O Si O O Si Si O O O Si O Si Si O O O O O Si O O O Si O O Si Si Si O Si Si Si Si Si O O Si Si O O O O O Si O O Si O O O O O O O Hf O Hf Hf O Hf Hf Hf O Hf O O O O O O O Hf Hf O Hf Hf O O O O Hf O O O Hf O O O O Hf O O O O O Hf O O O Hf Hf Hf O Hf O O O Hf Hf O O O O O O O O O O Hf Hf O O O Hf O O Ho O O O Tl Ho Tl O Tl O Tl Ho Ho O O", "tags": "1101110100001111010000111111010101100110101000101111100111111001100000012111212122221221212121112122112121121112211121111222212211221222212111221111111111111111", "positions_angstrom": [[8.708, 2.932, 11.637], [3.115, 10.0, 13.465], [5.738, 10.232, 6.196], [5.026, 5.108, 13.774], [0.712, 5.004, 14.49], [4.16, 0.908, 10.739], [6.43, 6.566, 7.424], [2.235, 2.866, 14.056], [1.25, 0.537, 7.309], [0.655, 1.933, 5.189], [3.642, 8.702, 6.634], [6.142, 5.999, 8.946], [4.816, 1.971, 11.795], [4.612, 5.953, 9.588], [10.064, 1.343, 8.987], [5.016, 5.742, 16.425], [0.728, 7.141, 7.825], [2.222, 1.854, 9.361], [9.621, 7.134, 5.278], [8.644, 1.46, 8.163], [10.139, 5.967, 7.583], [3.02, 0.403, 5.516], [4.193, 4.964, 12.395], [9.492, 10.311, 11.768], [4.858, 1.341, 13.263], [8.266, 0.451, 10.897], [10.377, 9.341, 10.817], [1.603, 4.154, 13.406], [0.461, 9.756, 5.083], [5.497, 4.602, 15.282], [0.999, 1.764, 8.346], [3.739, 4.733, 9.138], [2.16, 6.698, 7.173], [0.99, 7.478, 9.406], [6.305, 2.177, 11.276], [4.944, 6.432, 6.71], [1.363, 0.512, 5.693], [7.77, 2.393, 9.155], [8.929, 9.631, 13.094], [7.773, 0.113, 7.937], [3.242, 0.563, 9.472], [8.379, 9.39, 5.767], [9.545, 2.429, 14.213], [7.14, 9.61, 6.824], [4.124, 10.233, 6.574], [3.674, 7.267, 7.345], [4.433, 0.396, 15.655], [10.28, 2.947, 6.174], [1.328, 8.698, 10.447], [0.674, 4.95, 16.1], [2.282, 8.587, 13.399], [7.762, 2.0, 10.73], [0.498, 3.698, 12.302], [0.056, 8.493, 7.23], [9.87, 8.713, 5.777], [4.579, 10.45, 14.072], [0.843, 8.829, 14.106], [2.003, 8.162, 11.81], [4.189, 3.442, 11.816], [2.593, 5.188, 12.644], [10.468, 1.047, 12.303], [9.252, 5.818, 6.226], [8.962, 2.128, 6.712], [4.736, 6.017, 11.254], [9.908, 2.569, 12.647], [9.746, 4.379, 5.582], [3.961, 7.389, 8.94], [6.796, 8.162, 7.487], [7.65, 5.815, 6.632], [4.055, 0.388, 8.067], [0.745, 3.134, 7.489], [2.315, 9.771, 9.746], [5.195, 6.696, 22.386], [10.114, 4.688, 19.263], [4.882, 10.134, 17.555], [8.761, 5.958, 18.414], [5.195, 2.812, 23.86], [6.871, 8.504, 19.728], [3.445, 4.108, 23.49], [1.512, 0.234, 18.202], [1.695, 2.812, 23.862], [6.946, 9.359, 23.487], [10.445, 0.329, 22.101], [6.945, 2.858, 21.905], [1.643, 6.87, 20.289], [5.198, 8.064, 23.858], [5.195, 0.004, 23.912], [8.784, 0.683, 16.234], [3.443, 2.857, 21.905], [1.49, 5.668, 18.679], [3.445, 9.358, 23.487], [7.059, 7.139, 18.184], [6.943, 4.108, 23.49], [0.134, 2.874, 19.827], [5.198, 8.48, 16.646], [2.021, 3.987, 19.647], [3.445, 0.33, 22.098], [7.416, 2.212, 17.935], [8.693, 6.694, 22.388], [10.449, 8.108, 21.901], [3.413, 1.353, 18.133], [10.443, 1.729, 18.257], [10.446, 9.356, 23.489], [1.707, 1.535, 20.226], [3.446, 5.58, 22.1], [1.471, 6.264, 16.646], [5.28, 1.672, 20.28], [1.695, 6.694, 22.385], [8.594, 9.594, 19.961], [8.676, 1.939, 20.197], [10.42, 7.088, 18.361], [8.696, 8.063, 23.858], [8.695, 0.005, 23.917], [6.826, 2.885, 19.696], [1.648, 9.405, 19.922], [2.99, 9.166, 17.811], [10.446, 2.856, 21.908], [8.661, 0.497, 18.245], [10.312, 8.463, 19.815], [3.506, 2.587, 19.748], [9.596, 4.928, 16.626], [5.196, 1.445, 22.387], [3.446, 8.107, 21.903], [1.695, 5.254, 23.913], [5.195, 5.254, 23.914], [5.433, 5.776, 18.478], [1.695, 1.444, 22.389], [8.696, 2.813, 23.862], [5.286, 6.907, 20.208], [7.242, 4.738, 19.028], [8.692, 5.254, 23.916], [6.944, 5.58, 22.1], [3.426, 6.529, 18.461], [6.949, 8.108, 21.902], [1.695, 8.062, 23.856], [6.948, 0.332, 22.099], [1.696, 0.003, 23.915], [3.307, 8.215, 19.741], [10.444, 4.108, 23.491], [6.866, 9.991, 18.144], [4.954, 9.372, 19.598], [8.659, 7.004, 20.239], [8.697, 1.445, 22.39], [10.443, 5.58, 22.102], [3.138, 7.476, 14.144], [3.385, 7.38, 16.218], [1.515, 3.804, 16.872], [10.286, 9.68, 18.107], [5.726, 9.372, 13.82], [1.53, 4.65, 9.852], [2.975, 2.254, 15.936], [6.311, 8.63, 11.634], [7.096, 4.498, 15.335], [7.212, 8.296, 15.406], [4.832, 3.244, 15.752], [9.699, 7.194, 13.208], [8.381, 2.992, 16.025], [10.336, 0.219, 14.771], [4.884, 3.942, 19.116], [1.452, 0.574, 16.232]]}, "structure_after_r2SCAN": {"cell_angstrom": [10.5, 10.5, 29.0], "elements": "O O O O O O Si O O O O O Si Si O O Si O O Si O O Si Si O O O Si O Si Si O O O O O Si O O O Si O O Si Si Si O Si Si Si Si Si O O Si Si O O O O O Si O O Si O O O O O O O Hf O Hf Hf O Hf Hf Hf O Hf O O O O O O O Hf Hf O Hf Hf O O O O Hf O O O Hf O O O O Hf O O O O O Hf O O O Hf Hf Hf O Hf O O O Hf Hf O O O O O O O O O O Hf Hf O O O Hf O O Ho O O O Tl Ho Tl O Tl O Tl Ho Ho O O", "tags": "1101110100001111010000111111010101100110101000101111100111111001100000012111212122221221212121112122112121121112211121111222212211221222212111221111111111111111", "positions_angstrom": [[8.62, 2.872, 11.679], [3.06, 10.001, 13.446], [5.738, 10.232, 6.196], [4.944, 4.995, 13.737], [0.632, 4.995, 14.335], [4.105, 0.829, 10.752], [6.43, 6.566, 7.424], [2.22, 2.866, 13.931], [1.25, 0.537, 7.309], [0.655, 1.933, 5.189], [3.642, 8.702, 6.634], [6.142, 5.999, 8.946], [4.757, 1.947, 11.753], [4.609, 5.945, 9.572], [10.066, 1.335, 8.984], [5.122, 5.754, 16.313], [0.728, 7.141, 7.825], [2.224, 1.855, 9.354], [9.621, 7.134, 5.278], [8.644, 1.46, 8.163], [10.139, 5.967, 7.583], [3.02, 0.403, 5.516], [4.144, 4.92, 12.336], [9.441, 10.271, 11.696], [4.805, 1.371, 13.243], [8.214, 0.419, 10.833], [10.322, 9.295, 10.751], [1.551, 4.133, 13.286], [0.461, 9.756, 5.083], [5.404, 4.484, 15.248], [0.999, 1.764, 8.346], [3.732, 4.745, 9.09], [2.16, 6.698, 7.173], [0.988, 7.446, 9.403], [6.233, 2.124, 11.195], [4.944, 6.432, 6.71], [1.363, 0.512, 5.693], [7.78, 2.413, 9.145], [8.884, 9.601, 13.027], [7.773, 0.113, 7.937], [3.212, 0.542, 9.453], [8.379, 9.39, 5.767], [9.596, 2.33, 14.178], [7.14, 9.61, 6.824], [4.124, 10.233, 6.574], [3.674, 7.267, 7.345], [4.391, 0.408, 15.596], [10.28, 2.947, 6.174], [1.296, 8.693, 10.412], [0.587, 4.895, 15.944], [2.251, 8.572, 13.361], [7.71, 1.972, 10.704], [0.456, 3.631, 12.193], [0.056, 8.493, 7.23], [9.87, 8.713, 5.777], [4.533, 10.456, 14.024], [0.797, 8.761, 14.044], [1.997, 8.184, 11.765], [4.126, 3.414, 11.714], [2.54, 5.177, 12.531], [10.438, 0.994, 12.201], [9.252, 5.818, 6.226], [8.962, 2.128, 6.712], [4.735, 5.987, 11.234], [9.888, 2.499, 12.6], [9.746, 4.379, 5.582], [3.961, 7.389, 8.94], [6.796, 8.162, 7.487], [7.65, 5.815, 6.632], [4.055, 0.388, 8.067], [0.745, 3.134, 7.489], [2.257, 9.764, 9.679], [5.157, 6.572, 22.26], [10.072, 4.574, 19.112], [4.821, 10.071, 17.461], [8.723, 5.867, 18.286], [5.156, 2.688, 23.734], [6.818, 8.404, 19.617], [3.406, 3.984, 23.364], [1.461, 0.112, 18.092], [1.657, 2.688, 23.736], [6.908, 9.235, 23.361], [10.407, 0.205, 21.975], [6.906, 2.734, 21.779], [1.605, 6.736, 20.16], [5.159, 7.94, 23.732], [5.156, -0.12, 23.786], [8.727, 0.557, 16.144], [3.404, 2.733, 21.779], [1.45, 5.554, 18.536], [3.406, 9.234, 23.361], [7.017, 7.057, 18.08], [6.904, 3.984, 23.364], [0.092, 2.763, 19.697], [5.164, 8.472, 16.483], [1.98, 3.85, 19.449], [3.406, 0.206, 21.972], [7.391, 2.103, 17.837], [8.654, 6.57, 22.262], [10.41, 7.984, 21.775], [3.336, 1.254, 18.012], [10.388, 1.624, 18.13], [10.407, 9.232, 23.363], [1.66, 1.424, 20.109], [3.408, 5.457, 21.974], [1.485, 6.136, 16.513], [5.242, 1.542, 20.144], [1.656, 6.57, 22.259], [8.554, 9.468, 19.861], [8.638, 1.813, 20.085], [10.392, 6.983, 18.222], [8.657, 7.939, 23.732], [8.656, -0.119, 23.791], [6.779, 2.783, 19.579], [1.611, 9.28, 19.808], [2.952, 9.043, 17.687], [10.407, 2.732, 21.782], [8.609, 0.374, 18.166], [10.274, 8.335, 19.699], [3.471, 2.473, 19.626], [9.506, 4.926, 16.463], [5.158, 1.321, 22.261], [3.408, 7.983, 21.777], [1.656, 5.13, 23.787], [5.156, 5.13, 23.788], [5.416, 5.66, 18.384], [1.656, 1.32, 22.263], [8.658, 2.689, 23.736], [5.25, 6.792, 20.092], [7.217, 4.62, 18.866], [8.653, 5.13, 23.79], [6.905, 5.456, 21.974], [3.402, 6.406, 18.332], [6.91, 7.985, 21.776], [1.656, 7.938, 23.73], [6.909, 0.208, 21.973], [1.657, -0.121, 23.789], [3.263, 8.091, 19.618], [10.405, 3.984, 23.365], [6.803, 9.909, 18.072], [4.895, 9.254, 19.495], [8.638, 6.876, 20.122], [8.658, 1.321, 22.264], [10.404, 5.456, 21.976], [3.132, 7.459, 14.071], [3.411, 7.284, 16.126], [1.314, 3.659, 16.675], [10.236, 9.564, 18.016], [5.687, 9.398, 13.724], [1.524, 4.658, 9.803], [2.812, 2.156, 15.814], [6.149, 8.722, 11.5], [6.968, 4.126, 15.227], [7.169, 8.239, 15.268], [4.531, 3.325, 15.878], [9.673, 7.123, 13.027], [8.424, 2.863, 15.983], [10.256, 0.106, 14.695], [4.866, 3.847, 19.08], [1.371, 0.454, 16.126]]}, "notes_on_the_results": {"known_limit": "Where our DFT code holds a lanthanide's 4f shell in the core, it uses pslibrary's PAW files with an added f projector. That projector was set by agreement with VASP, so a repeat in VASP isn't wholly independent. "}, "run_times": ["melt and quench of 2 cells with the learned potential PET-MAD, 64 runs (160 atoms): 2,707 to 10,926 s each on 4 vCPUs (AMD EPYC, Intel Xeon).", "r²SCAN relaxation in our DFT code, 126 runs (160 atoms): 123 to 1,698 s each on 16 vCPUs (AMD EPYC, Intel Xeon).", "HSE06 single point in our DFT code, 4 runs (160 atoms): 469 to 783 s each on 16 vCPUs (AMD EPYC, Intel Xeon)."]}